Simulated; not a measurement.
{"formula": "Ba3(PO4)2", "space_group": "R-3m", "property": "Seebeck coefficient against doping and temperature", "of": {"carriers": "holes"}, "method": {"name": "Boltzmann equation at a constant relaxation time, on HSE06's bands with spin–orbit coupling, as our own script fitted them to its levels and r²SCAN's", "program": "The DFT code and BoltzTraP2 26.3.1"}, "notes": ["BoltzTraP2 interpolated the bands from 79 k-points that symmetry leaves distinct, and misses further points near the edges by about 1 meV.", "Each mass is that of one parabolic band with as many holes and the same conductivity or Seebeck coefficient.", "The values without an axis are for grains of all orientations side by side.", "While one sign of carrier conducts, the coefficient depends on how the relaxation time changes with energy, and not on its length. The second set of values has scattering in proportion to the density of states, which in doped crystals missed measurements by more, nearly always falling short, and sometimes had the wrong sign.", "Doping only moves the Fermi level in the static crystal's bands, which is crude at 10²¹ per cm³. Phonon drag and polarons are left out, and whether the crystal can be so doped or so heated isn't calculated.", "The remaining notes are on the crystal's structure and ground state.", "The gap in r²SCAN is typically 20 to 30% too narrow, by our tests."], "caution": "Some of these results are doubtful; see the notes after them.", "values": {"net_doping_per_cm3": [1e+18, 1e+19, 1e+20, 1e+21], "seebeck_coefficient_microvolt_per_K": {"300 K": [674, 477, 287, 134], "600 K": [788, 590, 393, 204], "900 K": [832, 634, 436, 240]}, "seebeck_coefficient_with_scattering_by_density_of_states_microvolt_per_K": {"300 K": [568, 372, 185, 43], "600 K": [696, 498, 302, 122], "900 K": [765, 567, 369, 179]}, "seebeck_coefficient_by_axis_microvolt_per_K": {"a": {"300 K": [676, 479, 290, 139], "600 K": [792, 594, 397, 208], "900 K": [839, 641, 443, 247]}, "c": {"300 K": [673, 476, 285, 130], "600 K": [785, 587, 390, 201], "900 K": [827, 628, 430, 234]}}, "conductivity_over_relaxation_time_1e18_per_ohm_m_s": {"300 K": [0.0093, 0.093, 0.9, 7.3], "600 K": [0.0057, 0.057, 0.56, 5.0], "900 K": [0.0039, 0.039, 0.39, 3.6]}, "conductivity_over_relaxation_time_by_axis_1e18_per_ohm_m_s": {"a": {"300 K": [0.0058, 0.057, 0.56, 4.6], "600 K": [0.0036, 0.036, 0.36, 3.2], "900 K": [0.0025, 0.025, 0.25, 2.3]}, "c": {"300 K": [0.016, 0.16, 1.6, 13], "600 K": [0.0099, 0.099, 0.97, 8.6], "900 K": [0.0066, 0.066, 0.66, 6.0]}}, "fermi_level_below_the_valence_band_top_eV": {"300 K": [-0.13, -0.07, -0.01, 0.07], "600 K": [-0.35, -0.23, -0.11, 0.02], "900 K": [-0.59, -0.41, -0.23, -0.04]}, "conductivity_mass_in_electron_masses": {"300 K": [3.0, 3.0, 3.1, 3.9], "600 K": [4.9, 4.9, 5.0, 5.6], "900 K": [7.2, 7.2, 7.3, 7.9]}, "seebeck_mass_in_electron_masses": {"300 K": [4.1, 4.1, 4.3, 5.2], "600 K": [4.9, 4.9, 4.9, 5.0], "900 K": [4.6, 4.6, 4.6, 4.5]}, "highest_power_factor_over_relaxation_time_1e10_W_per_m_K2_s": {"300 K": 13, "600 K": 21, "900 K": 21}, "doping_at_that_power_factor_per_cm3": {"300 K": 1e+21, "600 K": 1e+21, "900 K": 1e+21}, "seebeck_coefficient_at_that_power_factor_microvolt_per_K": {"300 K": 134, "600 K": 204, "900 K": 240}, "gap_of_these_bands_eV": 6.98}, "structure": {"cell": {"a": 5.613, "c": 21.063}, "sites": [["Ba", "3a", 0, 0, 0], ["Ba", "6c", 0, 0, 0.2088], ["P", "6c", 0, 0, 0.4075], ["O", "6c", 0, 0, 0.3345], ["O", "18h", 0.1501, 0.8499, 0.5674]], "relaxed_in": "r²SCAN", "starting_structure": "a measured one from the Crystallography Open Database"}, "ground_state": {"method": "r²SCAN", "program": "dft", "energy_above_hull_meV_per_atom": 0, "magnetic_order": "none"}, "notes_on_the_results": {"notes": ["The bands are r²SCAN's, corrected by a fit to HSE06's own levels at 41 k-points. Near the edges the fit misses a point that is left out of it by about 2 meV, on average.", "The bands have a gap of 6.98 eV, against a gap of 5.93 eV in r²SCAN with spin–orbit coupling.", "Within 0.3 eV of their top, the valence bands have maxima at the zone-boundary point k = (0, 0, 1.5) (one valley) and at the zone-boundary point k = (0, 0, 1.5) (one valley, 0.03 eV lower). Here k is in the reciprocal axes of the conventional cell. Valleys with a barrier of under 15 meV between them count as one.", "The highest power factor is sought among the dopings of 10¹⁷ to 10²¹ per cm³ that give the coefficient the carriers' own sign, and leave the Fermi level within 0.5 eV of the gap. At 300, 600 and 900 K it is still rising at one of those limits."], "on_the_method": {"known_error": "In our only tests with gaps over 1 eV in r²SCAN, on three oxides and TiCoSb, whose gaps reach 2.2 eV, it fell short of all 14 measured coefficients, typically by a third."}}, "run_times": {"this_property": ["r²SCAN+SOC single point with band energies, 5 runs (13 atoms, 4×4×4 k-mesh): from 6 s (bands at 5 k-points) to 20 s (bands at 58 k-points) on 16 vCPUs (AMD EPYC), summing to 54 s.", "Gaussian-process model of a hybrid's correction to the bands, 3 runs: 1 to 2 s each on 4 vCPUs (AMD EPYC), summing to 4 s.", "HSE06+SOC single point with band energies, 2 runs (13 atoms, 25 k-points, light settings): 98 s (bands at 20 k-points) and 3.4 min (bands at 16 k-points) on 16 vCPUs.", "BoltzTraP2, band interpolation and Boltzmann transport (13 atoms, 13 bands, 79 irreducible k-points): 5 s on 4 vCPUs (AMD EPYC).", "BoltzTraP2, band interpolation and search for valleys (13 atoms, 13 bands, 79 irreducible k-points): 3 s on 4 vCPUs (AMD EPYC).", "Together these used 95 vCPU-minutes."]}}